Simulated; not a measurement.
{"formula": "SrV2O(PO4)2", "space_group": "Pnma", "property": "magnetic ground state among collinear orders", "method": {"name": "r²SCAN+U (U = 1 eV on V)", "program": "dft", "known_error": "On oxides and halides with a U in our tests, it told rightly whether a magnet has a net moment or is an antiferromagnet in 158 of 184, missed measured ordered moments by 0.3 μB on average, and gave an order to 10 of 11 that really have none. Its competing phases and elements may have used one too. Put on one zero, their energies agreed within 0.13 meV per atom in nine of ten, but about one magnetic run in fifty ended in another state."}, "notes": ["The moments are spins alone, and a site's is that within a sphere whose radius is about 0.4 of its atom's shortest bond.", "A label such as V1 counts that element's sites, in the structure's order.", "In our tests on oxides, the gap in r²SCAN with a U missed measured ones by 0.5 eV on average, and was about as often too wide as too narrow."], "caution": "Some of these results are doubtful; see the notes after them.", "structure": {"cell": {"a": 14.227, "b": 6.569, "c": 7.538}, "sites": [["Sr", "4c", 0.2189, 0.25, 0.1227], ["V", "4a", 0, 0, 0], ["V", "4c", 0.1169, 0.25, 0.6551], ["P", "4c", 0.3099, 0.25, 0.6111], ["P", "4c", 0.4386, 0.25, 0.1461], ["O", "4c", 0.0126, 0.25, 0.4975], ["O", "4c", 0.0551, 0.25, 0.8759], ["O", "4c", 0.2339, 0.25, 0.4656], ["O", "4c", 0.2508, 0.25, 0.7822], ["O", "4c", 0.4902, 0.25, 0.3283], ["O", "8d", 0.1262, 0.5638, 0.6393], ["O", "8d", 0.1264, 0.5611, 0.1014]], "relaxed_in": "r²SCAN+U (U = 1 eV on V)", "starting_structure": "a measured one from the Crystallography Open Database"}, "values": {"magnetic_order": "ferromagnetic", "kind_of_order_is_decided_in_this_method": false, "net_moment_μB_per_formula_unit": 4.0, "magnetisation_T": 0.26, "site_moments_μB": {"V1": 1.59, "V2": 1.5, "O2": -0.06}, "list_of_orders": [{"order": "parallel spins", "energy_meV_per_magnetic_atom": 0}, {"order": "spins opposed in none of the V1–V1 pairs at 3.28 Å, none of the V1–V2 pairs at 3.50 Å, all of the V2–V2 pairs at 5.23 Å and 1/4 of the V1–V2 pairs at 5.81 Å", "energy_meV_per_magnetic_atom": 0.4}, {"order": "spins opposed in none of the V1–V1 pairs at 3.28 Å, none of the V1–V2 pairs at 3.50 Å, none of the V2–V2 pairs at 5.23 Å and half of the V1–V2 pairs at 5.81 Å", "energy_meV_per_magnetic_atom": 0.6}, {"order": "spins opposed in all of the V1–V1 pairs at 3.28 Å, half of the V1–V2 pairs at 3.50 Å, all of the V2–V2 pairs at 5.23 Å and half of the V1–V2 pairs at 5.81 Å", "energy_meV_per_magnetic_atom": 16.0}]}, "ground_state": {"method": "r²SCAN+U", "program": "dft", "energy_above_hull_meV_per_atom": 0}, "notes_on_the_results": {"notes": ["By their coarse meshes of k-points, the list's energies can be several meV off.", "The magnetic order is undecided, since the lowest states are too close to rank with confidence. One of them has opposed spins and no net moment, and the values are for another.", "This is the lowest state found from 33 collinear starts. The list's distances and energies, per V, are from rougher runs with fewer k-points, on the structure relaxed from parallel spins. In the rougher runs, an opposed order at +0.4 meV per V has a gap in r²SCAN+U that is 0.11 eV wider than parallel spins'. The list leaves out further states, from +5.7 up.", "The electrons with a U may settle in several states, and this is the lowest that a search found in this cell."]}}